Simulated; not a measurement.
{"material": "amorphous Hf₅₂Al₃₆Si₁₂ oxide", "family": "amorphous high-κ oxides", "design": {"base": "Hf", "second": "Si", "second_percent": 12, "third": "Al", "third_percent": 36, "fourth": null, "fourth_percent": 0, "nitrogen": 0}, "nominal_atomic_percent": {"Al": 12.77, "Hf": 18.44, "O": 64.54, "Si": 4.26}, "method": "One cell of this glass, which learned potentials quenched from the melt and DFT then relaxed. One cell's values scatter about the glass's. Springs kept the hot anions from pairing. So fast a quench leaves more disorder than a real glass has, and the composition may really crystallise or unmix. VASP then calculated the cells in r²SCAN+rVV10 at one k-point, without spin. A cell counts as relaxed if no force is over 0.15 eV/Å. A learned potential proposes how the ions follow a strain or a field, and directions in which it slides are pinned. That can leave one cell's modulus a fifth too high. The moduli are Voigt's averages, an upper bound. Neighbours are counted within 1.32 times the cation's usual distance to its three nearest anions, and their means are over the cations. The mean bond length averages each kind of bond's median. The formation energy is from the elements' crystals and molecules, whose runs had their own cutoff and k-meshes, with no correction. The electrons' responses are plain r²SCAN's. The spectrum is of independent electrons on a finer mesh, with the empty bands raised by HSE06's shift. Tauc's line is fitted where α is 30,000 to 200,000 per cm, and no gap is given where it ends well below the cells' lowest transitions. The index is at 633 nm, from ε∞ in a finite field, with that spectrum's dispersion.", "check_against_measurements": {"summary": "Against measurements on dense films and bulk glasses of oxides and oxynitrides, this method's mean error, and its root-mean-square error in a change, were: density 1% low and 5% (45 cases); Young's modulus 18% low and 21% (29 cases); index 1% high and 3% (34 cases); dielectric constant κ 3% low and 37% (76 cases); Tauc gap 13% low and 23% (31 cases, and 1 with no value). Over amorphous materials of all sorts, they were 1% high and 2% for 50 bond lengths, and 1% high and 13% for 53 coordination numbers. No formation energy or thermal conductivity was compared.", "properties": {"density": {"bar": "met", "least_change_taken_as_resolved": "12%"}, "Young's modulus": {"bar": "missed, with an error in a change of 21% (23% among films), against a bar of 11% and 64% for predicting no change", "least_change_taken_as_resolved": "26%"}, "refractive index": {"bar": "missed, with an error in a change of 4.1% among films, against a bar of 3.5% and 19% for predicting no change", "least_change_taken_as_resolved": "7%"}, "dielectric constant κ": {"bar": "missed, with an error in a change of 37% (45% among films), against a bar of 15% and 90% for predicting no change", "least_change_taken_as_resolved": "57%"}, "Tauc gap": {"bar": "missed, with an error in a change of 23%, against a bar of 9% and 39% for predicting no change", "least_change_taken_as_resolved": "26%"}, "mean bond length": {"bar": "missed, with an error in a change of 2.7% among films, against a bar of 2% and 22% for predicting no change", "least_change_taken_as_resolved": "4%"}, "mean coordination number": {"bar": "missed, with an error in a change of 13% (15% among films), against a bar of 10% and 69% for predicting no change", "least_change_taken_as_resolved": "17%"}}}, "atoms_in_the_cell": {"Al": 12, "Hf": 18, "O": 62, "Si": 4}, "density_g_per_cm3": 6.636, "youngs_modulus_gpa": 131.249, "mean_coordination": 5.353, "mean_bond_length_angstrom": 1.988, "formation_energy_ev_per_atom": -3.419, "bulk_modulus_gpa": 106.108, "shear_modulus_gpa": 50.721, "failures": [], "structure_from_the_learned_potential": {"cubic_cell_side_angstrom": 10.524, "positions_angstrom": {"Al": [[0.474, 4.313, 6.899], [8.35, 8.668, 8.128], [5.612, 4.88, 6.067], [1.519, 5.036, 1.319], [2.409, 2.082, 0.971], [0.922, 8.27, 1.298], [5.692, 3.749, 8.525], [0.377, 6.434, 4.839], [1.264, 9.093, 4.102], [7.537, 1.267, 9.165], [8.896, 7.261, 2.534], [9.672, 3.664, 2.723]], "Hf": [[6.774, 6.406, 0.188], [5.088, 10.104, 0.753], [3.001, 8.46, 9.242], [0.451, 8.847, 7.158], [0.159, 0.255, 9.724], [0.034, 6.373, 9.406], [3.477, 0.777, 3.423], [8.113, 9.682, 1.095], [7.302, 2.085, 3.704], [3.052, 5.66, 7.128], [6.382, 5.187, 3.412], [8.273, 4.063, 6.002], [4.897, 3.718, 0.819], [9.018, 3.693, 9.861], [3.908, 7.329, 2.326], [6.227, 9.319, 3.891], [2.624, 4.405, 4.193], [3.909, 10.085, 6.374]], "O": [[1.949, 3.833, 6.104], [9.694, 0.475, 1.169], [1.444, 1.322, 2.217], [9.27, 1.7, 9.404], [8.297, 4.002, 3.777], [0.834, 4.117, 2.757], [8.832, 3.451, 1.236], [6.843, 4.406, 7.349], [6.083, 3.278, 2.383], [2.485, 8.767, 7.023], [1.457, 9.631, 0.311], [6.423, 3.168, 5.089], [2.723, 5.733, 2.58], [7.66, 6.108, 1.995], [9.645, 8.143, 1.166], [9.555, 3.914, 7.792], [4.675, 8.927, 8.018], [2.43, 10.201, 4.804], [4.472, 2.605, 9.471], [4.494, 9.509, 2.656], [5.752, 8.884, 5.88], [4.931, 6.551, 6.669], [7.463, 0.279, 4.838], [4.03, 8.243, 0.507], [1.159, 5.543, 7.952], [7.034, 2.928, 9.474], [1.299, 6.697, 0.573], [5.533, 7.352, 3.501], [9.529, 1.931, 3.289], [8.917, 9.738, 6.764], [8.918, 9.582, 9.554], [6.76, 0.319, 10.406], [0.343, 4.535, 10.412], [6.716, 0.299, 2.38], [10.055, 5.105, 5.613], [0.381, 8.151, 5.268], [10.217, 6.522, 3.27], [3.88, 10.511, 9.707], [5.6, 4.957, 9.858], [7.076, 0.737, 7.57], [4.888, 0.442, 4.744], [3.478, 1.148, 7.447], [8.755, 2.048, 5.951], [3.302, 2.63, 3.753], [2.019, 8.319, 2.728], [8.516, 5.821, 9.883], [1.975, 1.684, 9.811], [6.906, 7.712, 8.149], [2.866, 3.78, 0.923], [3.369, 6.615, 8.832], [10.521, 10.009, 3.405], [4.566, 4.947, 4.537], [7.069, 5.688, 5.22], [4.397, 4.177, 7.292], [7.946, 8.671, 2.995], [0.675, 0.133, 7.879], [9.572, 7.45, 7.828], [4.016, 1.365, 1.408], [6.603, 8.374, 0.553], [1.023, 8.114, 8.977], [2.105, 6.195, 5.268], [5.167, 5.653, 1.597]], "Si": [[8.102, 0.598, 6.315], [3.439, 1.411, 9.024], [10.446, 0.819, 2.568], [5.631, 7.9, 7.191]]}}, "structure_relaxed_by_dft": {"cubic_cell_side_angstrom": 10.511, "positions_angstrom": {"Al": [[0.484, 4.305, 6.896], [8.333, 8.651, 8.13], [5.601, 4.838, 6.051], [1.522, 5.035, 1.31], [2.411, 2.086, 0.983], [0.926, 8.258, 1.286], [5.674, 3.747, 8.519], [0.381, 6.421, 4.816], [1.257, 9.078, 4.095], [7.525, 1.278, 9.157], [8.886, 7.252, 2.519], [9.664, 3.67, 2.742]], "Hf": [[6.742, 6.415, 0.177], [5.092, 10.084, 0.741], [2.986, 8.442, 9.233], [0.443, 8.828, 7.143], [0.167, 0.266, 9.711], [0.025, 6.357, 9.383], [3.48, 0.759, 3.408], [8.11, 9.685, 1.097], [7.29, 2.096, 3.682], [3.052, 5.658, 7.108], [6.371, 5.198, 3.41], [8.272, 4.069, 6.008], [4.894, 3.712, 0.814], [8.992, 3.698, 9.866], [3.913, 7.32, 2.318], [6.231, 9.312, 3.891], [2.618, 4.388, 4.172], [3.907, 10.064, 6.358]], "O": [[1.954, 3.83, 6.084], [9.688, 0.492, 1.166], [1.453, 1.304, 2.222], [9.255, 1.709, 9.391], [8.288, 4.009, 3.786], [0.849, 4.095, 2.753], [8.826, 3.431, 1.258], [6.831, 4.39, 7.348], [6.083, 3.284, 2.375], [2.48, 8.739, 7.014], [1.466, 9.61, 0.296], [6.415, 3.174, 5.086], [2.716, 5.733, 2.57], [7.638, 6.116, 1.987], [9.638, 8.139, 1.159], [9.546, 3.953, 7.805], [4.661, 8.911, 8.005], [2.435, 10.172, 4.798], [4.458, 2.602, 9.458], [4.5, 9.495, 2.648], [5.77, 8.864, 5.876], [4.929, 6.532, 6.658], [7.457, 0.3, 4.832], [4.034, 8.217, 0.496], [1.167, 5.544, 7.935], [7.006, 2.932, 9.496], [1.306, 6.691, 0.556], [5.53, 7.346, 3.504], [9.521, 1.934, 3.305], [8.893, 9.726, 6.762], [8.909, 9.571, 9.545], [6.758, 0.323, 10.39], [0.34, 4.528, 10.403], [6.71, 0.306, 2.372], [10.056, 5.093, 5.602], [0.37, 8.129, 5.252], [10.2, 6.486, 3.247], [3.866, 10.494, 9.699], [5.584, 4.96, 9.842], [7.055, 0.755, 7.56], [4.889, 0.438, 4.74], [3.458, 1.13, 7.436], [8.767, 2.057, 5.976], [3.311, 2.625, 3.709], [2.017, 8.315, 2.718], [8.486, 5.812, 9.882], [1.967, 1.686, 9.808], [6.882, 7.695, 8.181], [2.867, 3.783, 0.92], [3.366, 6.598, 8.826], [10.497, 9.994, 3.408], [4.557, 4.937, 4.528], [7.055, 5.687, 5.222], [4.386, 4.158, 7.286], [7.948, 8.666, 2.993], [0.672, 0.126, 7.864], [9.541, 7.424, 7.81], [4.022, 1.368, 1.4], [6.592, 8.38, 0.57], [1.006, 8.095, 8.956], [2.109, 6.193, 5.249], [5.153, 5.652, 1.592]], "Si": [[8.092, 0.608, 6.311], [3.426, 1.406, 9.012], [10.435, 0.822, 2.575], [5.626, 7.881, 7.186]]}}, "run_times": ["melt and quench on the learned potential PET-MAD-S 1.6 (with VASP's single points, to correct its pressure), 6 runs (96 to 101 atoms): 5,002 to 7,903 s each on 4 vCPUs (AMD EPYC, Intel Xeon).", "r²SCAN+rVV10 relaxation in VASP, 6 runs (96 to 101 atoms): 255 to 495 s each on 16 vCPUs (AMD EPYC, Intel Xeon).", "r²SCAN response to a field in VASP, 4 runs (96 to 101 atoms): 1,109 to 1,574 s each on 16 vCPUs (AMD EPYC).", "r²SCAN+rVV10 force constants in VASP, 4 runs (96 to 101 atoms): 480 to 895 s each on 16 vCPUs (AMD EPYC, Intel Xeon).", "r²SCAN+rVV10 elastic constants in VASP, 6 runs (96 to 101 atoms): 816 to 1,598 s each on 16 vCPUs (AMD EPYC, Intel Xeon).", "HSE06 levels in VASP, 4 runs (96 to 101 atoms): 170 to 263 s each on 16 vCPUs (AMD EPYC).", "r²SCAN optical spectrum in VASP, 4 runs (96 to 101 atoms): 370 to 501 s each on 16 vCPUs (AMD EPYC, Intel Xeon)."]}